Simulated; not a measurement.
{"formula": "Mg2Ni3Sn3", "space_group": "P6_3/mcm", "property": "plasma frequency and Fermi velocity", "method": {"name": "r²SCAN", "program": "The DFT code and BoltzTraP2 26.3.1", "known_error": "In our tests on 28 metals, its plasma frequencies missed the measured ones by 13% in the median and were mostly too high, most of all in the magnets Fe and FeSn, at 1.7 and 2.6 times the measured."}, "notes": ["BoltzTraP2 interpolated the bands from 2736 irreducible k-points. The sums over the Fermi surface are at 300 K, without spin–orbit coupling. The plasma frequency is Drude's, unscreened. All electrons are taken to have one mean free path λ, which isn't calculated. Correlations that make electrons heavier are left out."], "values": {"plasma_frequency_eV": 5.07, "rms_fermi_velocity_1e5_m_per_s": 6.42, "resistivity_times_mean_free_path_1e-16_ohm_m2": 13.0, "lowest_plasma_frequency_eV": 5.07, "highest_plasma_frequency_eV": 5.08, "resistivity_times_mean_free_path_along_best_axis_1e-16_ohm_m2": 12.4, "resistivity_times_mean_free_path_along_worst_axis_1e-16_ohm_m2": 13.2}, "structure": {"cell": {"a": 7.568, "c": 5.601}, "sites": [["Mg", "4d", "1/3", "2/3", 0], ["Ni", "6g", 0.3707, 0, 0.25], ["Sn", "6g", 0.7148, 0, 0.25]], "relaxed_in": "r²SCAN", "starting_structure": "a calculated one from the Alexandria database"}, "ground_state": {"method": "r²SCAN", "program": "dft", "energy_above_hull_meV_per_atom": 119, "magnetic_order": "none"}, "notes_on_the_results": {"notes": ["The plasma frequency is 5.07 eV in the ab plane and 5.08 along c, with a root mean square of 5.07. On their own k-mesh, these sums have 0.42 states per eV and atom at the Fermi level.", "The resistivity times λ is 13.2 × 10⁻¹⁶ Ω m² in the ab plane and 12.4 along c, with a harmonic mean of 13.0."]}, "run_times": {"this_property": ["r²SCAN single point with band energies, 14 runs (16 atoms, 189 k-points): from 14 s (bands at 35 k-points) to 80 s (bands at 912 k-points) on 16 vCPUs, summing to 12 min.", "BoltzTraP2, band interpolation and Boltzmann transport, 6 runs (16 atoms, 9 bands): from 6 s (35 irreducible k-points) to 65 s (2,736 irreducible k-points) on 4 vCPUs (AMD EPYC), summing to 1.8 min.", "Together these used 3.2 vCPU-hours."]}}